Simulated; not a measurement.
{"material": "amorphous SiO₂/largely crystalline HfO₂ with an oxide layer of 75% P and 25% Nd", "family": "dipole layers between amorphous silica and largely crystalline hafnia", "design": {"dopant": "P", "codopant": "Nd", "share": 25}, "added_cations_1e14_per_cm2": {"Nd": 1.81, "P": 5.44}, "method": "Learned potentials made this structure. NEP89 quenched the two films, and PET-MAD relaxed them, and then, with every mass set to 25 u, melted the middle of the stack at 5000 K, held it at 3200 K for 4.5 ps, cooled it to 1400 K in 9 ps and then to 100 K, and relaxed it. r²SCAN in our DFT code at 500 eV (PAW, Γ point, dipole correction) then relaxed it for up to 12 steps, towards 0.12 eV/Å. Atoms tagged 0 stayed where the potentials put them, and those tagged 2 moved as one body. The undoped stacks' and crystalline oxides' values were calculated beforehand in our DFT code, with the same PAW files. A threshold shift is the vacuum step of a blank, which is the same stack with a layer of HfO₂, less this stack's. The learned potential is poor for open 4f shells, so it melted La in place of Nd, and only the DFT relaxation tells the two apart. There Nd is trivalent, with its 4f electrons held in the core, so their levels are left out of the gap. In trials with P alone, no chain of bonds joined the silica to the hafnia in 3 of 16 cells. The shift of such a cell is that of two separate faces with the oxide between them, and not of a bonded gate stack.", "check_against_measurements": "This method missed its check: for six elements, differences between mean shifts were 0.32 V off, where 0.25 was allowed and predicting no change gives 0.44. That supports a large change's direction, and not its size. The other quantities are unchecked. No measured shift was compared for Nd. No measured shift was compared for P.", "limits": "There is no silicon channel, gate metal or fixed charge, and the layer was put at the interface by hand. The potentials have no explicit long-range electrostatics. PET-MAD's energies favour large dipoles more than r²SCAN's do, so it probably exaggerates differences between layers. The slab's free faces can set its gap. The melt's height is fixed by an assumed volume for each oxide, which the added thickness mostly repeats.", "note": "This is one small glass. Its step scatters from glass to glass by 0.6 to 1.2 V, depending on the layer, so only the mean of many is a prediction. A state's shares are as our DFT code divides it among the atoms, and another division would give other shares.", "caution": "Some of these results are doubtful; see the notes after them.", "zero_of_the_shifts": "The blank only adds HfO₂ to HfO₂, which should shift nothing, yet its vacuum step lies 0.26 ± 0.05 V from that of the stack with no layer, for an unknown cause. So the zero of these shifts is unsure by about that much, and those from the blank were mostly more negative than the measured ones.", "threshold_shift_of_all_cells_V": {"mean": -0.706, "standard_error": 0.099, "cells": 126, "mean_from_the_stack_with_no_layer": -0.432}, "r2SCAN": {"vacuum_step_hafnia_less_silica_eV": -1.934, "slab_gap_eV": 2.506, "highest_filled_state_shares": {"O": 0.94, "Si": 0.06, "Hf": 0.0, "P": 0.0, "Nd": 0.0}, "lowest_empty_state_shares": {"O": 0.39, "Si": 0.0, "Hf": 0.61, "P": 0.0, "Nd": 0.0}, "threshold_shift_V": 0.983, "largest_force_left_eV_per_angstrom": 0.074, "dopants": {"Nd": {"effective_coordination_number": 5.47, "oxygen_bond_angstrom": 2.408, "share_of_its_oxygens_on_Si": 0.27, "share_of_its_oxygens_on_Hf": 0.18}, "P": {"effective_coordination_number": 3.91, "oxygen_bond_angstrom": 1.538, "share_of_its_oxygens_on_Si": 0.22, "share_of_its_oxygens_on_Hf": 0.39}}, "Si_O_Si_bridges": 43, "oxygens_on_one_Si": 9, "O_O_bonds": 0}, "structure_from_the_learned_potentials": {"cell_angstrom": [10.5, 10.5, 30.0], "elements": "O O O O Si O O Si O O O Si O O Si O O Si O O O O O O O O O O Si O Si O Si O O Si O Si O O O O Si O Si O O Si O O Si Si Si O O Si O O O O O Si Si O Si Si O Si Si Si O O O O O O O O O O Hf Hf Hf Hf Hf O Hf O O Hf Hf O O O O O O O O Hf O O O Hf Hf O Hf O O Hf Hf O Hf O O Hf O O O O O O Hf O O Hf Hf Hf O O Hf Hf Hf O Hf O O O O O O O O O O O O O O O P P P O O O P O O O O O P O P O Nd O Nd O", "tags": "01000010101100001000110010110110011101110110101010101000111111100011011021212121222121112212122222112212122111122221211112211211211122221111122111111111111111111111111111", "positions_angstrom": [[1.927, 1.31, 7.624], [7.776, 6.855, 16.842], [3.949, 4.829, 5.853], [0.362, 1.265, 5.503], [1.901, 1.433, 5.991], [4.692, 8.739, 5.369], [6.786, 5.423, 12.873], [2.369, 4.428, 5.983], [0.809, 1.337, 12.036], [0.579, 6.617, 7.427], [0.964, 6.503, 11.844], [5.676, 4.946, 11.766], [9.398, 4.539, 7.204], [5.057, 4.369, 8.054], [8.849, 8.543, 6.049], [2.846, 0.21, 5.477], [2.496, 9.925, 11.564], [0.757, 1.27, 8.741], [10.086, 7.746, 5.328], [2.122, 8.178, 5.848], [10.288, 9.427, 11.958], [9.394, 5.556, 13.048], [7.41, 8.107, 5.416], [7.438, 3.297, 8.429], [5.232, 2.491, 9.893], [5.612, 6.641, 6.663], [4.992, 7.767, 9.327], [2.627, 7.159, 10.091], [5.364, 5.053, 6.623], [0.67, 3.874, 12.076], [4.465, 2.391, 11.323], [6.166, 9.104, 7.487], [8.04, 3.655, 6.952], [2.889, 2.703, 11.104], [0.57, 5.311, 9.543], [9.023, 7.79, 9.216], [9.86, 1.13, 7.936], [0.99, 10.362, 11.313], [4.596, 0.922, 12.018], [0.708, 2.575, 9.708], [2.357, 2.89, 5.43], [8.436, 9.146, 10.226], [8.135, 4.605, 13.102], [6.804, 4.389, 6.142], [1.293, 2.693, 11.207], [1.598, 4.3, 7.439], [4.502, 8.558, 11.716], [5.981, 8.136, 6.179], [6.642, 0.065, 14.326], [1.528, 5.65, 5.228], [4.102, 10.062, 11.283], [9.491, 1.085, 6.349], [6.055, 3.699, 9.159], [8.904, 10.156, 5.897], [3.611, 9.394, 7.675], [0.962, 7.053, 5.91], [5.023, 3.558, 12.302], [0.111, 7.906, 9.705], [8.341, 6.462, 9.602], [0.849, 0.006, 9.726], [6.449, 4.671, 10.39], [6.563, 7.754, 16.4], [4.147, 7.35, 10.641], [8.875, 8.168, 7.623], [4.966, 9.235, 8.566], [0.256, 5.11, 7.942], [4.544, 6.038, 11.492], [0.495, 5.314, 12.776], [3.306, 9.262, 6.075], [1.061, 6.722, 10.228], [4.712, 10.29, 9.773], [8.444, 2.309, 6.129], [2.575, 6.601, 24.71], [2.094, 2.852, 20.263], [2.57, 1.352, 24.713], [7.89, 10.208, 19.266], [6.072, 9.041, 24.768], [9.495, 0.213, 21.182], [4.32, 1.391, 22.758], [2.715, 0.334, 21.018], [9.573, 5.23, 23.238], [4.323, 2.645, 24.342], [0.824, 7.893, 24.34], [9.226, 5.809, 17.738], [7.821, 7.894, 24.34], [0.69, 0.21, 19.333], [0.725, 6.53, 20.539], [9.244, 7.409, 18.977], [7.822, 1.394, 22.758], [0.823, 2.643, 24.341], [0.459, 1.762, 20.639], [2.573, 9.042, 24.772], [9.584, 8.045, 21.244], [0.824, 4.115, 22.952], [0.819, 1.393, 22.756], [2.573, 3.793, 24.77], [9.571, 6.598, 24.71], [7.82, 6.644, 22.755], [4.198, 3.53, 19.256], [2.53, 9.814, 19.222], [6.071, 6.6, 24.71], [9.573, 3.789, 24.763], [8.12, 3.082, 13.295], [2.575, 10.48, 23.243], [9.767, 9.288, 19.72], [6.072, 1.352, 24.713], [6.072, 5.23, 23.239], [7.863, 5.246, 19.22], [9.628, 5.452, 21.184], [8.065, 6.674, 20.683], [4.125, 1.865, 20.555], [7.822, 9.367, 22.952], [6.073, 10.48, 23.242], [9.573, 9.038, 24.764], [6.073, 3.792, 24.767], [7.783, 1.434, 20.625], [4.32, 6.642, 22.753], [4.049, 8.477, 19.689], [6.389, 7.896, 20.54], [2.661, 5.898, 20.924], [6.032, 5.388, 21.097], [4.322, 4.115, 22.953], [4.322, 7.892, 24.34], [7.347, 2.414, 18.571], [2.478, 10.097, 17.216], [7.823, 2.645, 24.341], [5.94, 9.512, 19.472], [6.191, 4.124, 19.358], [4.323, 9.365, 22.953], [1.244, 8.272, 19.619], [2.253, 3.921, 18.395], [4.503, 6.772, 20.664], [9.574, 10.48, 23.24], [0.826, 9.366, 22.954], [2.573, 5.23, 23.24], [7.822, 4.116, 22.951], [6.049, 0.15, 21.121], [5.196, 6.788, 16.381], [6.078, 2.654, 20.758], [5.233, 6.09, 18.815], [9.279, 2.719, 20.798], [9.573, 1.348, 24.713], [0.822, 6.641, 22.756], [0.689, 5.246, 18.881], [6.171, 9.093, 17.273], [8.94, 9.68, 14.757], [1.218, 1.07, 15.548], [5.692, 4.392, 17.187], [8.682, 3.962, 17.1], [10.218, 3.643, 14.841], [8.741, 9.713, 11.611], [0.638, 4.683, 15.444], [4.836, 5.64, 17.368], [9.86, 2.088, 18.305], [3.346, 5.442, 17.408], [8.214, 1.65, 16.366], [8.632, 2.521, 17.58], [7.836, 8.874, 12.661], [10.403, 5.864, 16.089], [1.595, 4.047, 16.406], [6.845, 8.153, 14.816], [4.53, 0.548, 19.004], [2.38, 0.997, 16.509], [1.349, 5.34, 14.176], [7.586, 9.379, 14.184], [3.755, 1.225, 15.819], [9.671, 1.48, 14.235], [2.313, 1.996, 17.705], [5.878, 0.919, 16.423], [8.517, 0.652, 11.892]]}, "structure_after_r2SCAN": {"cell_angstrom": [10.5, 10.5, 30.0], "elements": "O O O O Si O O Si O O O Si O O Si O O Si O O O O O O O O O O Si O Si O Si O O Si O Si O O O O Si O Si O O Si O O Si Si Si O O Si O O O O O Si Si O Si Si O Si Si Si O O O O O O O O O O Hf Hf Hf Hf Hf O Hf O O Hf Hf O O O O O O O O Hf O O O Hf Hf O Hf O O Hf Hf O Hf O O Hf O O O O O O Hf O O Hf Hf Hf O O Hf Hf Hf O Hf O O O O O O O O O O O O O O O P P P O O O P O O O O O P O P O Nd O Nd O", "tags": "01000010101100001000110010110110011101110110101010101000111111100011011021212121222121112212122222112212122111122221211112211211211122221111122111111111111111111111111111", "positions_angstrom": [[1.927, 1.31, 7.624], [7.796, 6.853, 16.679], [3.949, 4.829, 5.853], [0.362, 1.265, 5.503], [1.901, 1.433, 5.991], [4.692, 8.739, 5.369], [6.776, 5.436, 12.857], [2.369, 4.428, 5.983], [0.814, 1.379, 12.027], [0.579, 6.617, 7.427], [0.933, 6.587, 11.794], [5.664, 4.959, 11.749], [9.398, 4.539, 7.204], [5.057, 4.369, 8.054], [8.849, 8.543, 6.049], [2.846, 0.21, 5.477], [2.512, 9.956, 11.6], [0.757, 1.27, 8.741], [10.086, 7.746, 5.328], [2.122, 8.178, 5.848], [10.295, 9.472, 11.935], [9.396, 5.576, 13.006], [7.41, 8.107, 5.416], [7.438, 3.297, 8.429], [5.244, 2.49, 9.889], [5.612, 6.641, 6.663], [4.996, 7.772, 9.325], [2.627, 7.18, 10.058], [5.364, 5.053, 6.623], [0.666, 3.936, 11.962], [4.474, 2.399, 11.315], [6.166, 9.104, 7.487], [8.04, 3.655, 6.952], [2.897, 2.698, 11.08], [0.553, 5.345, 9.534], [9.02, 7.856, 9.227], [9.86, 1.13, 7.936], [1.018, 10.395, 11.32], [4.619, 0.932, 12.007], [0.701, 2.588, 9.681], [2.357, 2.89, 5.43], [8.497, 9.3, 10.13], [8.135, 4.626, 13.044], [6.804, 4.389, 6.142], [1.303, 2.72, 11.169], [1.598, 4.3, 7.439], [4.497, 8.561, 11.713], [5.981, 8.136, 6.179], [6.56, 0.03, 14.221], [1.528, 5.65, 5.228], [4.114, 10.071, 11.285], [9.491, 1.085, 6.349], [6.057, 3.7, 9.157], [8.904, 10.156, 5.897], [3.611, 9.394, 7.675], [0.962, 7.053, 5.91], [5.016, 3.571, 12.295], [0.127, 7.967, 9.65], [8.319, 6.59, 9.738], [0.9, 0.026, 9.733], [6.447, 4.677, 10.382], [6.594, 7.753, 16.201], [4.14, 7.361, 10.632], [8.875, 8.168, 7.623], [4.966, 9.235, 8.566], [0.256, 5.11, 7.942], [4.521, 6.037, 11.469], [0.492, 5.359, 12.682], [3.306, 9.262, 6.075], [1.052, 6.774, 10.178], [4.714, 10.291, 9.771], [8.444, 2.309, 6.129], [2.634, 6.633, 24.459], [2.15, 2.868, 20.068], [2.63, 1.384, 24.462], [7.938, 10.203, 19.042], [6.132, 9.073, 24.518], [9.556, 0.238, 20.931], [4.379, 1.423, 22.508], [2.813, 0.333, 20.753], [9.633, 5.262, 22.988], [4.383, 2.676, 24.092], [0.884, 7.925, 24.089], [9.267, 5.791, 17.532], [7.881, 7.926, 24.089], [0.759, 0.203, 19.11], [0.779, 6.551, 20.284], [9.336, 7.393, 18.757], [7.882, 1.426, 22.507], [0.883, 2.675, 24.09], [0.511, 1.774, 20.387], [2.633, 9.074, 24.521], [9.634, 8.08, 21.006], [0.884, 4.147, 22.701], [0.878, 1.425, 22.506], [2.633, 3.825, 24.519], [9.631, 6.63, 24.46], [7.88, 6.676, 22.505], [4.26, 3.508, 19.016], [2.585, 9.821, 18.95], [6.131, 6.632, 24.46], [9.633, 3.821, 24.513], [8.125, 3.106, 13.245], [2.635, 10.512, 22.993], [9.825, 9.299, 19.469], [6.132, 1.383, 24.462], [6.132, 5.262, 22.989], [7.919, 5.237, 19.007], [9.682, 5.486, 20.944], [8.116, 6.694, 20.442], [4.226, 1.847, 20.304], [7.882, 9.399, 22.702], [6.132, 10.512, 22.992], [9.633, 9.07, 24.513], [6.133, 3.824, 24.516], [7.852, 1.461, 20.367], [4.38, 6.673, 22.503], [4.105, 8.498, 19.448], [6.44, 7.916, 20.313], [2.72, 5.917, 20.673], [6.082, 5.416, 20.856], [4.382, 4.147, 22.702], [4.382, 7.924, 24.09], [7.325, 2.404, 18.316], [2.53, 10.097, 16.95], [7.883, 2.676, 24.09], [5.998, 9.518, 19.235], [6.234, 4.14, 19.123], [4.382, 9.397, 22.703], [1.306, 8.278, 19.354], [2.316, 3.92, 18.198], [4.557, 6.802, 20.42], [9.634, 10.512, 22.99], [0.886, 9.398, 22.703], [2.633, 5.262, 22.989], [7.882, 4.148, 22.701], [6.072, 0.198, 20.863], [5.217, 6.81, 16.161], [6.153, 2.69, 20.538], [5.289, 6.103, 18.589], [9.337, 2.745, 20.564], [9.633, 1.38, 24.462], [0.882, 6.673, 22.505], [0.735, 5.225, 18.668], [6.212, 9.107, 17.057], [8.913, 9.759, 14.622], [1.208, 1.085, 15.368], [5.736, 4.417, 16.948], [8.746, 3.931, 16.894], [10.309, 3.605, 14.686], [8.772, 9.803, 11.538], [0.721, 4.646, 15.277], [4.872, 5.655, 17.143], [9.804, 1.978, 18.089], [3.386, 5.464, 17.214], [8.175, 1.65, 16.116], [8.616, 2.486, 17.34], [7.823, 8.953, 12.521], [10.476, 5.818, 15.927], [1.696, 4.011, 16.222], [6.905, 8.13, 14.63], [4.631, 0.564, 18.699], [2.39, 1.026, 16.303], [1.42, 5.336, 14.034], [7.573, 9.413, 14.048], [3.747, 1.339, 15.632], [9.68, 1.497, 14.087], [2.291, 1.956, 17.564], [5.844, 0.905, 16.258], [8.568, 0.738, 11.858]]}, "notes_on_the_results": {"known_limit": "Where our DFT code holds a lanthanide's 4f shell in the core, it uses pslibrary's PAW files with an added f projector. That projector was set by agreement with VASP, so a repeat in VASP isn't wholly independent. "}, "run_times": ["melt and quench of 2 cells with the learned potential PET-MAD, 64 runs (170 atoms): 2,519 to 5,143 s each on 4 vCPUs (AMD EPYC, Intel Xeon).", "r²SCAN relaxation in our DFT code, 127 runs (170 atoms): 147 to 1,183 s each on 16 vCPUs (AMD EPYC, Intel Xeon).", "HSE06 single point in our DFT code, 4 runs (170 atoms): 701 to 963 s each on 16 vCPUs (Intel Xeon).", "r²SCAN relaxation in our DFT code (170 atoms): 905 s on 16 vCPUs (Intel Xeon)."]}